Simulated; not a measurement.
{"material": "amorphous Al₀.₇Mg₀.₃O₀.₉₈N₀.₂₅ on GaN", "family": "amorphous insulators on GaN and silicon carbide", "design": {"channel": "GaN", "host": "Al", "guest": "Mg", "share": 0.3, "nitrogen": 0.2}, "what": "one periodic stack of amorphous Al₀.₇Mg₀.₃O₀.₉₈N₀.₂₅ and GaN(0001), with two interfaces", "formula": "Al42Ga120Mg18H18N136O66", "method": "Quenched from the melt with the learned potential PET-MAD, and partly relaxed in r²SCAN with the channel's inner planes held. The barriers use this stack's line-up, HSE06 edges for the channel, and dielectric-dependent PBE0 edges for the vibrating glass. The channel is two mirrored halves, whose backs are capped with hydrogen and face each other across a gap.", "check_against_measurements": {"summary": "Barriers for holes were compared with 18 photoemission values from three groups, mostly of simple oxides on GaN. A change of insulator within one group's values was 0.63 eV off, against 1.03 eV for predicting no change, but among the metal oxides alone it was hardly better than predicting no change. Barriers for electrons failed the same check (1.6 eV off, no better than no change), and oxynitrides, the interface's own dipole and the other properties are unchecked.", "properties": {"barrier for holes": {"bar": "missed, with an error in a change of 0.63 eV, where 0.5 was allowed and predicting no change gives 1.03", "least_change_taken_as_resolved": "0.65 eV"}}, "failed": {"barrier for electrons": "an error in a change of 1.63 eV, against a bar of 0.50 and 1.60 for predicting no change"}}, "known_limit": "Against 12 measured cases on GaN and SiC, ten of this method's conduction edges were within about 0.8 eV, as often high as low. MgO's was about 3 eV too low, and that of an oxide of Al and Ti 1.5 eV too high. So a change in the barrier for electrons between insulators was no better than predicting none.", "caveats": ["By our own rule, a cell is partly crystallised if its cations' strongest Bragg peak is over half a perfect crystal's. Glassy ones have 0.15 to 0.4 of it, and some lie between.", "The hybrid's gaps of these glasses can miss those of real films by about 2 eV either way. Silica's is 9.9 eV against a measured 8.9 (Afanas'ev and Stesmans, 2000), and MgO's barriers on GaN are 2.3 eV for holes and 0.1 for electrons, against a measured 1.2 and 2.8 (Supardan and colleagues, 2019)."], "against_photoemission": "This very pair wasn't compared. In the check's Al₂O₃ on GaN, the insulator's conduction edge over the channel's valence edge is 0.13 eV above the median of 3 series of measurements (whose values span 0.8 eV), and the barrier for holes is within 0.1 eV of the median of 2 series of measurements (whose values span 0.8 eV). Nitrogen moves the valence edge, and this design may miss by another amount.", "quench_ps": 13.8, "partly_crystallised": false, "strongest_bragg_peak_of_the_cations": 0.304, "barriers_ev": {"electrons": 1.601, "holes": 0.821}, "r2scan_gap_at_one_k_point_ev": 1.466, "largest_force_left_ev_angstrom": 0.068, "structure_from_learned_potential": {"lattice_angstrom": [[9.567, 5.524, 0.0], [-9.567, 5.524, 0.0], [0.0, 0.0, 45.797]], "sites_fractional": [["Ga", 0.0049, 0.4991, 0.6103], ["Ga", 0.1753, 0.8343, 0.6115], ["Ga", 0.0079, 0.9982, 0.6134], ["Ga", 0.1734, 0.3328, 0.6153], ["Ga", 0.3401, 0.6659, 0.6142], ["Ga", 0.3388, 0.1638, 0.6108], ["Ga", 0.5043, 0.4984, 0.6127], ["Ga", 0.6697, 0.8276, 0.6119], ["Ga", 0.5089, 0.0026, 0.6143], ["Ga", 0.6704, 0.3295, 0.6112], ["Ga", 0.8389, 0.6661, 0.6107], ["Ga", 0.8402, 0.1712, 0.6145], ["N", 0.1741, 0.6658, 0.5992], ["N", 0.3419, 0.9997, 0.5978], ["N", 0.1715, 0.1663, 0.5992], ["N", 0.3379, 0.5, 0.5993], ["N", 0.5044, 0.8325, 0.5996], ["N", 0.5038, 0.3328, 0.5979], ["N", 0.6711, 0.6632, 0.5979], ["N", 0.8382, 0.9996, 0.6003], ["N", 0.6732, 0.165, 0.5979], ["N", 0.8374, 0.4996, 0.5977], ["N", 0.0053, 0.8318, 0.5985], ["N", 0.0074, 0.3325, 0.5986], ["Ga", 0.1682, 0.6665, 0.556], ["Ga", 0.3351, 0.0002, 0.5556], ["Ga", 0.1671, 0.1671, 0.5563], ["Ga", 0.3333, 0.4997, 0.5565], ["Ga", 0.5001, 0.8333, 0.5565], ["Ga", 0.5005, 0.3336, 0.5556], ["Ga", 0.6667, 0.6659, 0.5554], ["Ga", 0.8341, 0.0007, 0.5568], ["Ga", 0.6674, 0.1658, 0.5559], ["Ga", 0.8335, 0.4997, 0.5553], ["Ga", 0.0008, 0.8337, 0.5557], ["Ga", 0.0007, 0.3321, 0.5562], ["N", 0.0, 0.5, 0.542], ["N", 0.1667, 0.8333, 0.542], ["N", 0.0, 0.0, 0.542], ["N", 0.1667, 0.3333, 0.542], ["N", 0.3333, 0.6667, 0.542], ["N", 0.3333, 0.1667, 0.542], ["N", 0.5, 0.5, 0.542], ["N", 0.6667, 0.8333, 0.542], ["N", 0.5, 0.0, 0.542], ["N", 0.6667, 0.3333, 0.542], ["N", 0.8333, 0.6667, 0.542], ["N", 0.8333, 0.1667, 0.542], ["Ga", 0.0, 0.5, 0.4992], ["Ga", 0.1667, 0.8333, 0.4992], ["Ga", 0.0, 0.0, 0.4992], ["Ga", 0.1667, 0.3333, 0.4992], ["Ga", 0.3333, 0.6667, 0.4992], ["Ga", 0.3333, 0.1667, 0.4992], ["Ga", 0.5, 0.5, 0.4992], ["Ga", 0.6667, 0.8333, 0.4992], ["Ga", 0.5, 0.0, 0.4992], ["Ga", 0.6667, 0.3333, 0.4992], ["Ga", 0.8333, 0.6667, 0.4992], ["Ga", 0.8333, 0.1667, 0.4992], ["N", 0.1667, 0.6667, 0.4853], ["N", 0.3333, 1.0, 0.4853], ["N", 0.1667, 0.1667, 0.4853], ["N", 0.3333, 0.5, 0.4853], ["N", 0.5, 0.8333, 0.4853], ["N", 0.5, 0.3333, 0.4853], ["N", 0.6667, 0.6667, 0.4853], ["N", 0.8333, 1.0, 0.4853], ["N", 0.6667, 0.1667, 0.4853], ["N", 0.8333, 0.5, 0.4853], ["N", 0.0, 0.8333, 0.4853], ["N", 1.0, 0.3333, 0.4853], ["Ga", 0.1667, 0.6667, 0.4425], ["Ga", 0.3333, 1.0, 0.4425], ["Ga", 0.1667, 0.1667, 0.4425], ["Ga", 0.3333, 0.5, 0.4425], ["Ga", 0.5, 0.8333, 0.4425], ["Ga", 0.5, 0.3333, 0.4425], ["Ga", 0.6667, 0.6667, 0.4425], ["Ga", 0.8333, 1.0, 0.4425], ["Ga", 0.6667, 0.1667, 0.4425], ["Ga", 0.8333, 0.5, 0.4425], ["Ga", 0.0, 0.8333, 0.4425], ["Ga", 1.0, 0.3333, 0.4425], ["N", 0.0, 0.5, 0.4285], ["N", 0.1667, 0.8333, 0.4285], ["N", 0.0, 0.0, 0.4285], ["N", 0.1667, 0.3333, 0.4285], ["N", 0.3333, 0.6667, 0.4285], ["N", 0.3333, 0.1667, 0.4285], ["N", 0.5, 0.5, 0.4285], ["N", 0.6667, 0.8333, 0.4285], ["N", 0.5, 0.0, 0.4285], ["N", 0.6667, 0.3333, 0.4285], ["N", 0.8333, 0.6667, 0.4285], ["N", 0.8333, 0.1667, 0.4285], ["Ga", 0.0, 0.5, 0.3858], ["Ga", 0.1667, 0.8333, 0.3858], ["Ga", 0.0, 0.0, 0.3858], ["Ga", 0.1667, 0.3333, 0.3858], ["Ga", 0.3333, 0.6667, 0.3858], ["Ga", 0.3333, 0.1667, 0.3858], ["Ga", 0.5, 0.5, 0.3858], ["Ga", 0.6667, 0.8333, 0.3858], ["Ga", 0.5, 0.0, 0.3858], ["Ga", 0.6667, 0.3333, 0.3858], ["Ga", 0.8333, 0.6667, 0.3858], ["Ga", 0.8333, 0.1667, 0.3858], ["N", 0.1667, 0.6667, 0.3718], ["N", 0.3333, 1.0, 0.3718], ["N", 0.1667, 0.1667, 0.3718], ["N", 0.3333, 0.5, 0.3718], ["N", 0.5, 0.8333, 0.3718], ["N", 0.5, 0.3333, 0.3718], ["N", 0.6667, 0.6667, 0.3718], ["N", 0.8333, 1.0, 0.3718], ["N", 0.6667, 0.1667, 0.3718], ["N", 0.8333, 0.5, 0.3718], ["N", 0.0, 0.8333, 0.3718], ["N", 1.0, 0.3333, 0.3718], ["H", 0.3333, 1.0, 0.3496], ["H", 0.1667, 0.1667, 0.3496], ["H", 0.3333, 0.5, 0.3496], ["H", 0.5, 0.8333, 0.3496], ["H", 0.6667, 0.6667, 0.3496], ["H", 0.6667, 0.1667, 0.3496], ["H", 0.8333, 0.5, 0.3496], ["H", 0.0, 0.8333, 0.3496], ["H", 1.0, 0.3333, 0.3496], ["Ga", 0.9863, 0.4902, 0.9982], ["Ga", 0.1614, 0.8335, 0.0012], ["Ga", 0.9959, 0.9998, 0.001], ["Ga", 0.1639, 0.332, 0.001], ["Ga", 0.3279, 0.6635, 0.0002], ["Ga", 0.3302, 0.1641, 0.0021], ["Ga", 0.5015, 0.5041, 0.0011], ["Ga", 0.6659, 0.8358, 0.0023], ["Ga", 0.491, 0.9919, 0.9993], ["Ga", 0.6569, 0.326, 0.0005], ["Ga", 0.8263, 0.6624, 0.0005], ["Ga", 0.8284, 0.1595, 0.9995], ["N", 0.1564, 0.6595, 0.0125], ["N", 0.3296, 0.9976, 0.0152], ["N", 0.1637, 0.1654, 0.0145], ["N", 0.3305, 0.4985, 0.0138], ["N", 0.4941, 0.8288, 0.0146], ["N", 0.4962, 0.3339, 0.0145], ["N", 0.6647, 0.6681, 0.0152], ["N", 0.8323, 0.0001, 0.0156], ["N", 0.6617, 0.1606, 0.0132], ["N", 0.8249, 0.4939, 0.0136], ["N", 0.9936, 0.8311, 0.014], ["N", 0.9944, 0.3295, 0.0131], ["Ga", 0.1651, 0.6653, 0.0561], ["Ga", 0.3334, 0.9996, 0.0573], ["Ga", 0.1663, 0.1664, 0.0571], ["Ga", 0.3332, 0.5001, 0.0568], ["Ga", 0.4992, 0.833, 0.057], ["Ga", 0.5, 0.3337, 0.0571], ["Ga", 0.6668, 0.667, 0.0573], ["Ga", 0.8336, 0.0005, 0.0575], ["Ga", 0.6662, 0.1655, 0.0563], ["Ga", 0.8327, 0.4993, 0.0565], ["Ga", 0.9992, 0.8332, 0.0568], ["Ga", 0.999, 0.333, 0.0563], ["N", 0.0, 0.5, 0.0707], ["N", 0.1667, 0.8333, 0.0707], ["N", 0.0, 0.0, 0.0707], ["N", 0.1667, 0.3333, 0.0707], ["N", 0.3333, 0.6667, 0.0707], ["N", 0.3333, 0.1667, 0.0707], ["N", 0.5, 0.5, 0.0707], ["N", 0.6667, 0.8333, 0.0707], ["N", 0.5, 0.0, 0.0707], ["N", 0.6667, 0.3333, 0.0707], ["N", 0.8333, 0.6667, 0.0707], ["N", 0.8333, 0.1667, 0.0707], ["Ga", 0.0, 0.5, 0.1134], ["Ga", 0.1667, 0.8333, 0.1134], ["Ga", 0.0, 0.0, 0.1134], ["Ga", 0.1667, 0.3333, 0.1134], ["Ga", 0.3333, 0.6667, 0.1134], ["Ga", 0.3333, 0.1667, 0.1134], ["Ga", 0.5, 0.5, 0.1134], ["Ga", 0.6667, 0.8333, 0.1134], ["Ga", 0.5, 0.0, 0.1134], ["Ga", 0.6667, 0.3333, 0.1134], ["Ga", 0.8333, 0.6667, 0.1134], ["Ga", 0.8333, 0.1667, 0.1134], ["N", 0.1667, 0.6667, 0.1274], ["N", 0.3333, 1.0, 0.1274], ["N", 0.1667, 0.1667, 0.1274], ["N", 0.3333, 0.5, 0.1274], ["N", 0.5, 0.8333, 0.1274], ["N", 0.5, 0.3333, 0.1274], ["N", 0.6667, 0.6667, 0.1274], ["N", 0.8333, 1.0, 0.1274], ["N", 0.6667, 0.1667, 0.1274], ["N", 0.8333, 0.5, 0.1274], ["N", 0.0, 0.8333, 0.1274], ["N", 1.0, 0.3333, 0.1274], ["Ga", 0.1667, 0.6667, 0.1701], ["Ga", 0.3333, 1.0, 0.1701], ["Ga", 0.1667, 0.1667, 0.1701], ["Ga", 0.3333, 0.5, 0.1701], ["Ga", 0.5, 0.8333, 0.1701], ["Ga", 0.5, 0.3333, 0.1701], ["Ga", 0.6667, 0.6667, 0.1701], ["Ga", 0.8333, 1.0, 0.1701], ["Ga", 0.6667, 0.1667, 0.1701], ["Ga", 0.8333, 0.5, 0.1701], ["Ga", 0.0, 0.8333, 0.1701], ["Ga", 1.0, 0.3333, 0.1701], ["N", 0.0, 0.5, 0.1841], ["N", 0.1667, 0.8333, 0.1841], ["N", 0.0, 0.0, 0.1841], ["N", 0.1667, 0.3333, 0.1841], ["N", 0.3333, 0.6667, 0.1841], ["N", 0.3333, 0.1667, 0.1841], ["N", 0.5, 0.5, 0.1841], ["N", 0.6667, 0.8333, 0.1841], ["N", 0.5, 0.0, 0.1841], ["N", 0.6667, 0.3333, 0.1841], ["N", 0.8333, 0.6667, 0.1841], ["N", 0.8333, 0.1667, 0.1841], ["Ga", 0.0, 0.5, 0.2268], ["Ga", 0.1667, 0.8333, 0.2268], ["Ga", 0.0, 0.0, 0.2268], ["Ga", 0.1667, 0.3333, 0.2268], ["Ga", 0.3333, 0.6667, 0.2268], ["Ga", 0.3333, 0.1667, 0.2268], ["Ga", 0.5, 0.5, 0.2268], ["Ga", 0.6667, 0.8333, 0.2268], ["Ga", 0.5, 0.0, 0.2268], ["Ga", 0.6667, 0.3333, 0.2268], ["Ga", 0.8333, 0.6667, 0.2268], ["Ga", 0.8333, 0.1667, 0.2268], ["N", 0.1667, 0.6667, 0.2408], ["N", 0.3333, 1.0, 0.2408], ["N", 0.1667, 0.1667, 0.2408], ["N", 0.3333, 0.5, 0.2408], ["N", 0.5, 0.8333, 0.2408], ["N", 0.5, 0.3333, 0.2408], ["N", 0.6667, 0.6667, 0.2408], ["N", 0.8333, 1.0, 0.2408], ["N", 0.6667, 0.1667, 0.2408], ["N", 0.8333, 0.5, 0.2408], ["N", 0.0, 0.8333, 0.2408], ["N", 1.0, 0.3333, 0.2408], ["H", 0.3333, 1.0, 0.2631], ["H", 0.1667, 0.1667, 0.2631], ["H", 0.3333, 0.5, 0.2631], ["H", 0.5, 0.8333, 0.2631], ["H", 0.6667, 0.6667, 0.2631], ["H", 0.6667, 0.1667, 0.2631], ["H", 0.8333, 0.5, 0.2631], ["H", 0.0, 0.8333, 0.2631], ["H", 1.0, 0.3333, 0.2631], ["Mg", 0.2084, 0.9247, 0.8167], ["Mg", 0.1619, 0.1491, 0.6776], ["N", 0.9464, 0.2579, 0.8053], ["Mg", 0.8321, 0.8305, 0.9423], ["Al", 0.8316, 0.4878, 0.665], ["O", 0.0511, 0.7343, 0.7152], ["N", 0.2427, 0.5358, 0.8145], ["Al", 0.0897, 0.5974, 0.725], ["O", 0.8202, 0.8405, 0.8659], ["O", 0.7228, 0.9853, 0.8023], ["O", 0.4921, 0.0908, 0.8592], ["O", 0.6757, 0.17, 0.9189], ["Al", 0.7817, 0.3453, 0.9358], ["N", 0.1655, 0.6946, 0.9163], ["O", 0.6961, 0.2075, 0.7086], ["Al", 0.3511, 0.4993, 0.6709], ["Al", 0.4747, 0.41, 0.729], ["Al", 0.6804, 0.1738, 0.6698], ["Mg", 0.54, 0.2098, 0.7307], ["O", 0.1875, 0.9358, 0.8633], ["N", 0.3533, 0.4741, 0.7118], ["Al", 0.1418, 0.3818, 0.7936], ["Al", 0.2601, 0.1623, 0.779], ["O", 0.2072, 0.0143, 0.695], ["O", 0.0084, 0.99, 0.654], ["O", 0.8304, 0.1381, 0.9582], ["Al", 0.6458, 0.0029, 0.9406], ["O", 0.9824, 0.4862, 0.651], ["Al", 0.8341, 0.506, 0.8507], ["Al", 0.6322, 0.8299, 0.7796], ["Mg", 0.3411, 0.3365, 0.9443], ["Al", 0.2442, 0.7002, 0.816], ["N", 0.2798, 0.7203, 0.8565], ["Al", 0.0173, 0.1474, 0.8211], ["O", 0.3522, 0.8832, 0.6982], ["O", 0.8251, 0.4813, 0.7023], ["O", 0.8752, 0.6891, 0.7658], ["Mg", 0.5158, 0.7031, 0.9424], ["O", 0.7158, 0.5636, 0.8588], ["O", 0.5425, 0.9184, 0.7642], ["N", 0.0445, 0.4174, 0.7062], ["Al", 0.093, 0.261, 0.8885], ["Al", 0.6769, 0.6535, 0.6682], ["Mg", 0.1578, 0.0048, 0.937], ["Al", 0.309, 0.5656, 0.8527], ["Al", 0.7657, 0.9024, 0.833], ["Al", 0.1582, 0.3531, 0.722], ["O", 0.51, 0.522, 0.9603], ["O", 0.1124, 0.1437, 0.9131], ["Mg", 0.4644, 0.9041, 0.8484], ["O", 0.9687, 0.8301, 0.9114], ["Al", 0.898, 0.0594, 0.7301], ["O", 0.6641, 0.7397, 0.8113], ["Al", 0.6445, 0.5237, 0.9326], ["Al", 0.7821, 0.1387, 0.7815], ["N", 0.4754, 0.9796, 0.9578], ["Al", 0.0163, 0.3534, 0.6677], ["N", 0.5108, 0.4955, 0.6551], ["N", 0.6707, 0.3294, 0.6528], ["N", 0.8382, 0.4849, 0.8106], ["O", 0.3696, 0.6677, 0.6565], ["O", 0.8108, 0.9387, 0.7031], ["O", 0.1629, 0.3272, 0.9598], ["O", 0.4018, 0.017, 0.7474], ["Mg", 0.979, 0.6667, 0.9353], ["Al", 0.9586, 0.6051, 0.7838], ["Al", 0.8662, 0.341, 0.7251], ["O", 0.6475, 0.4347, 0.7492], ["N", 0.6544, 0.2075, 0.7914], ["O", 0.9483, 0.4618, 0.9569], ["O", 0.202, 0.4286, 0.7577], ["N", 0.1798, 0.3479, 0.6572], ["Al", 0.4735, 0.0286, 0.7842], ["O", 0.3272, 0.67, 0.9589], ["Al", 0.672, 0.7909, 0.7229], ["O", 0.7905, 0.8985, 0.7548], ["O", 0.4793, 0.4034, 0.9129], ["Mg", 0.0429, 0.8362, 0.6773], ["Al", 0.4557, 0.8351, 0.6754], ["O", 0.5358, 0.6801, 0.7546], ["Al", 0.6722, 0.3981, 0.7869], ["O", 0.6291, 0.3011, 0.9593], ["O", 0.9951, 0.0152, 0.96], ["O", 0.9408, 0.9667, 0.8162], ["Al", 0.8267, 0.3171, 0.8183], ["Al", 0.0079, 0.1798, 0.9427], ["Al", 0.3567, 0.5855, 0.7435], ["O", 0.11, 0.7291, 0.8022], ["O", 0.2758, 0.6908, 0.7392], ["O", 0.1662, 0.8458, 0.961], ["O", 0.6836, 0.8054, 0.6523], ["O", 0.8561, 0.1798, 0.7461], ["O", 0.6582, 0.9483, 0.8571], ["Al", 0.3471, 0.0852, 0.8772], ["Al", 0.3276, 0.9932, 0.6712], ["O", 0.3784, 0.8845, 0.8092], ["Al", 0.6023, 0.5787, 0.8316], ["O", 0.8137, 0.6574, 0.9604], ["O", 0.3471, 0.0609, 0.9144], ["O", 0.1758, 0.2363, 0.8009], ["O", 0.128, 0.9919, 0.7679], ["Al", 0.1529, 0.7409, 0.8787], ["N", 0.4848, 0.585, 0.8592], ["Mg", 0.9307, 0.8747, 0.7785], ["Mg", 0.023, 0.9764, 0.8767], ["O", 0.6784, 0.8572, 0.9622], ["O", 0.0235, 0.148, 0.8593], ["O", 0.8333, 0.6496, 0.6542], ["O", 0.2453, 0.4173, 0.8804], ["O", 0.6927, 0.6526, 0.7072], ["O", 0.7783, 0.4877, 0.9175], ["O", 0.6896, 0.6835, 0.913], ["O", 0.9669, 0.652, 0.8698], ["Al", 0.5099, 0.3285, 0.6648], ["O", 0.3393, 0.1701, 0.9614], ["O", 0.4889, 0.3057, 0.7019], ["O", 0.5612, 0.4217, 0.8117], ["Mg", 0.1217, 0.4988, 0.9325], ["O", 0.0706, 0.1702, 0.7168], ["O", 0.3695, 0.2472, 0.8636], ["O", 0.373, 0.2783, 0.7538], ["O", 0.3589, 0.1681, 0.652], ["Al", 0.828, 0.5772, 0.7338], ["Mg", 0.6794, 0.1381, 0.8758], ["Al", 0.8291, 0.7014, 0.8853], ["N", 0.9407, 0.4973, 0.7516], ["O", 0.5683, 0.8638, 0.9147], ["Al", 0.2977, 0.8107, 0.9433], ["Al", 0.4279, 0.8716, 0.7325], ["Mg", 0.8369, 0.9941, 0.6641], ["Mg", 0.1943, 0.9319, 0.7329], ["Mg", 0.6217, 0.7821, 0.8831], ["O", 0.1913, 0.8522, 0.6508], ["O", 0.7917, 0.3248, 0.8561], ["O", 0.3582, 0.1069, 0.8017], ["N", 0.848, 0.1842, 0.6567], ["Al", 0.4744, 0.1377, 0.9431], ["N", 0.5142, 0.0084, 0.6561], ["Al", 0.4129, 0.4137, 0.8786], ["O", 0.0015, 0.3011, 0.9146], ["O", 0.5331, 0.8179, 0.7083], ["Mg", 0.4842, 0.2374, 0.8312]]}, "structure_after_r2scan": {"lattice_angstrom": [[9.567, 5.524, 0.0], [-9.567, 5.524, 0.0], [0.0, 0.0, 45.797]], "sites_fractional": [["Ga", 0.0046, 0.5006, 0.6104], ["Ga", 0.1748, 0.8359, 0.6116], ["Ga", 0.0074, 0.9993, 0.6135], ["Ga", 0.1735, 0.3347, 0.6152], ["Ga", 0.3403, 0.6672, 0.6142], ["Ga", 0.3383, 0.1649, 0.611], ["Ga", 0.5041, 0.4998, 0.6127], ["Ga", 0.6696, 0.8287, 0.6116], ["Ga", 0.5085, 0.0039, 0.6141], ["Ga", 0.6699, 0.3307, 0.6112], ["Ga", 0.8384, 0.6669, 0.6106], ["Ga", 0.84, 0.1734, 0.6144], ["N", 0.1743, 0.6674, 0.5993], ["N", 0.3415, 0.0012, 0.5977], ["N", 0.1713, 0.1674, 0.5993], ["N", 0.3382, 0.5017, 0.5992], ["N", 0.5042, 0.8336, 0.5995], ["N", 0.5033, 0.3339, 0.5979], ["N", 0.6709, 0.6642, 0.5977], ["N", 0.8381, 0.0012, 0.6002], ["N", 0.6728, 0.1666, 0.5978], ["N", 0.8373, 0.5008, 0.5976], ["N", 0.0047, 0.8329, 0.5985], ["N", 0.0077, 0.3346, 0.5985], ["Ga", 0.1684, 0.6669, 0.5562], ["Ga", 0.3352, 0.0005, 0.5557], ["Ga", 0.1671, 0.1673, 0.5565], ["Ga", 0.3334, 0.5, 0.5565], ["Ga", 0.5001, 0.8336, 0.5565], ["Ga", 0.5004, 0.3337, 0.5557], ["Ga", 0.6667, 0.666, 0.5555], ["Ga", 0.8342, 0.001, 0.5569], ["Ga", 0.6674, 0.166, 0.5559], ["Ga", 0.8334, 0.4998, 0.5553], ["Ga", 0.0006, 0.8338, 0.5558], ["Ga", 0.0009, 0.3325, 0.5562], ["N", 0.0, 0.5, 0.542], ["N", 0.1667, 0.8333, 0.542], ["N", 0.0, 0.0, 0.542], ["N", 0.1667, 0.3333, 0.542], ["N", 0.3333, 0.6667, 0.542], ["N", 0.3333, 0.1667, 0.542], ["N", 0.5, 0.5, 0.542], ["N", 0.6667, 0.8333, 0.542], ["N", 0.5, 0.0, 0.542], ["N", 0.6667, 0.3333, 0.542], ["N", 0.8333, 0.6667, 0.542], ["N", 0.8333, 0.1667, 0.542], ["Ga", 0.0, 0.5, 0.4992], ["Ga", 0.1667, 0.8333, 0.4992], ["Ga", 0.0, 0.0, 0.4992], ["Ga", 0.1667, 0.3333, 0.4992], ["Ga", 0.3333, 0.6667, 0.4992], ["Ga", 0.3333, 0.1667, 0.4992], ["Ga", 0.5, 0.5, 0.4992], ["Ga", 0.6667, 0.8333, 0.4992], ["Ga", 0.5, 0.0, 0.4992], ["Ga", 0.6667, 0.3333, 0.4992], ["Ga", 0.8333, 0.6667, 0.4992], ["Ga", 0.8333, 0.1667, 0.4992], ["N", 0.1667, 0.6667, 0.4853], ["N", 0.3333, 1.0, 0.4853], ["N", 0.1667, 0.1667, 0.4853], ["N", 0.3333, 0.5, 0.4853], ["N", 0.5, 0.8333, 0.4853], ["N", 0.5, 0.3333, 0.4853], ["N", 0.6667, 0.6667, 0.4853], ["N", 0.8333, 1.0, 0.4853], ["N", 0.6667, 0.1667, 0.4853], ["N", 0.8333, 0.5, 0.4853], ["N", 0.0, 0.8333, 0.4853], ["N", 1.0, 0.3333, 0.4853], ["Ga", 0.1667, 0.6667, 0.4425], ["Ga", 0.3333, 1.0, 0.4425], ["Ga", 0.1667, 0.1667, 0.4425], ["Ga", 0.3333, 0.5, 0.4425], ["Ga", 0.5, 0.8333, 0.4425], ["Ga", 0.5, 0.3333, 0.4425], ["Ga", 0.6667, 0.6667, 0.4425], ["Ga", 0.8333, 1.0, 0.4425], ["Ga", 0.6667, 0.1667, 0.4425], ["Ga", 0.8333, 0.5, 0.4425], ["Ga", 0.0, 0.8333, 0.4425], ["Ga", 1.0, 0.3333, 0.4425], ["N", 0.0, 0.5, 0.4285], ["N", 0.1667, 0.8333, 0.4285], ["N", 0.0, 0.0, 0.4285], ["N", 0.1667, 0.3333, 0.4285], ["N", 0.3333, 0.6667, 0.4285], ["N", 0.3333, 0.1667, 0.4285], ["N", 0.5, 0.5, 0.4285], ["N", 0.6667, 0.8333, 0.4285], ["N", 0.5, 0.0, 0.4285], ["N", 0.6667, 0.3333, 0.4285], ["N", 0.8333, 0.6667, 0.4285], ["N", 0.8333, 0.1667, 0.4285], ["Ga", 0.0, 0.5, 0.3858], ["Ga", 0.1667, 0.8333, 0.3858], ["Ga", 0.0, 0.0, 0.3858], ["Ga", 0.1667, 0.3333, 0.3858], ["Ga", 0.3333, 0.6667, 0.3858], ["Ga", 0.3333, 0.1667, 0.3858], ["Ga", 0.5, 0.5, 0.3858], ["Ga", 0.6667, 0.8333, 0.3858], ["Ga", 0.5, 0.0, 0.3858], ["Ga", 0.6667, 0.3333, 0.3858], ["Ga", 0.8333, 0.6667, 0.3858], ["Ga", 0.8333, 0.1667, 0.3858], ["N", 0.1667, 0.6667, 0.3718], ["N", 0.3333, 1.0, 0.3718], ["N", 0.1667, 0.1667, 0.3718], ["N", 0.3333, 0.5, 0.3718], ["N", 0.5, 0.8333, 0.3718], ["N", 0.5, 0.3333, 0.3718], ["N", 0.6667, 0.6667, 0.3718], ["N", 0.8333, 1.0, 0.3718], ["N", 0.6667, 0.1667, 0.3718], ["N", 0.8333, 0.5, 0.3718], ["N", 0.0, 0.8333, 0.3718], ["N", 1.0, 0.3333, 0.3718], ["H", 0.3333, 1.0, 0.3496], ["H", 0.1667, 0.1667, 0.3496], ["H", 0.3333, 0.5, 0.3496], ["H", 0.5, 0.8333, 0.3496], ["H", 0.6667, 0.6667, 0.3496], ["H", 0.6667, 0.1667, 0.3496], ["H", 0.8333, 0.5, 0.3496], ["H", 0.0, 0.8333, 0.3496], ["H", 1.0, 0.3333, 0.3496], ["Ga", 0.9853, 0.4922, 0.9977], ["Ga", 0.1608, 0.836, 0.0007], ["Ga", 0.9955, 0.0025, 0.0004], ["Ga", 0.1636, 0.3359, 0.0013], ["Ga", 0.3276, 0.6662, 0.9997], ["Ga", 0.3293, 0.1667, 0.0017], ["Ga", 0.5005, 0.5059, 0.0004], ["Ga", 0.6652, 0.8377, 0.0018], ["Ga", 0.4902, 0.9944, 0.9989], ["Ga", 0.6561, 0.3287, 0.0002], ["Ga", 0.8265, 0.6661, 0.0001], ["Ga", 0.8277, 0.1617, 0.9993], ["N", 0.1559, 0.6618, 0.0123], ["N", 0.3289, 1.0, 0.015], ["N", 0.163, 0.1679, 0.0144], ["N", 0.3309, 0.5019, 0.0139], ["N", 0.4937, 0.8314, 0.0145], ["N", 0.4957, 0.3362, 0.0144], ["N", 0.6639, 0.6697, 0.015], ["N", 0.8319, 0.0021, 0.0154], ["N", 0.6613, 0.1634, 0.0131], ["N", 0.8244, 0.4965, 0.0134], ["N", 0.994, 0.8344, 0.014], ["N", 0.9932, 0.3318, 0.0133], ["Ga", 0.1649, 0.6655, 0.0558], ["Ga", 0.3334, 0.9999, 0.057], ["Ga", 0.1661, 0.1665, 0.0569], ["Ga", 0.3335, 0.5007, 0.0566], ["Ga", 0.4991, 0.8333, 0.0567], ["Ga", 0.4999, 0.3341, 0.0569], ["Ga", 0.6666, 0.6672, 0.057], ["Ga", 0.8335, 0.0006, 0.0572], ["Ga", 0.666, 0.1657, 0.0561], ["Ga", 0.8325, 0.4995, 0.0562], ["Ga", 0.9992, 0.8336, 0.0566], ["Ga", 0.9986, 0.3331, 0.0562], ["N", 0.0, 0.5, 0.0707], ["N", 0.1667, 0.8333, 0.0707], ["N", 0.0, 0.0, 0.0707], ["N", 0.1667, 0.3333, 0.0707], ["N", 0.3333, 0.6667, 0.0707], ["N", 0.3333, 0.1667, 0.0707], ["N", 0.5, 0.5, 0.0707], ["N", 0.6667, 0.8333, 0.0707], ["N", 0.5, 0.0, 0.0707], ["N", 0.6667, 0.3333, 0.0707], ["N", 0.8333, 0.6667, 0.0707], ["N", 0.8333, 0.1667, 0.0707], ["Ga", 0.0, 0.5, 0.1134], ["Ga", 0.1667, 0.8333, 0.1134], ["Ga", 0.0, 0.0, 0.1134], ["Ga", 0.1667, 0.3333, 0.1134], ["Ga", 0.3333, 0.6667, 0.1134], ["Ga", 0.3333, 0.1667, 0.1134], ["Ga", 0.5, 0.5, 0.1134], ["Ga", 0.6667, 0.8333, 0.1134], ["Ga", 0.5, 0.0, 0.1134], ["Ga", 0.6667, 0.3333, 0.1134], ["Ga", 0.8333, 0.6667, 0.1134], ["Ga", 0.8333, 0.1667, 0.1134], ["N", 0.1667, 0.6667, 0.1274], ["N", 0.3333, 1.0, 0.1274], ["N", 0.1667, 0.1667, 0.1274], ["N", 0.3333, 0.5, 0.1274], ["N", 0.5, 0.8333, 0.1274], ["N", 0.5, 0.3333, 0.1274], ["N", 0.6667, 0.6667, 0.1274], ["N", 0.8333, 1.0, 0.1274], ["N", 0.6667, 0.1667, 0.1274], ["N", 0.8333, 0.5, 0.1274], ["N", 0.0, 0.8333, 0.1274], ["N", 1.0, 0.3333, 0.1274], ["Ga", 0.1667, 0.6667, 0.1701], ["Ga", 0.3333, 1.0, 0.1701], ["Ga", 0.1667, 0.1667, 0.1701], ["Ga", 0.3333, 0.5, 0.1701], ["Ga", 0.5, 0.8333, 0.1701], ["Ga", 0.5, 0.3333, 0.1701], ["Ga", 0.6667, 0.6667, 0.1701], ["Ga", 0.8333, 1.0, 0.1701], ["Ga", 0.6667, 0.1667, 0.1701], ["Ga", 0.8333, 0.5, 0.1701], ["Ga", 0.0, 0.8333, 0.1701], ["Ga", 1.0, 0.3333, 0.1701], ["N", 0.0, 0.5, 0.1841], ["N", 0.1667, 0.8333, 0.1841], ["N", 0.0, 0.0, 0.1841], ["N", 0.1667, 0.3333, 0.1841], ["N", 0.3333, 0.6667, 0.1841], ["N", 0.3333, 0.1667, 0.1841], ["N", 0.5, 0.5, 0.1841], ["N", 0.6667, 0.8333, 0.1841], ["N", 0.5, 0.0, 0.1841], ["N", 0.6667, 0.3333, 0.1841], ["N", 0.8333, 0.6667, 0.1841], ["N", 0.8333, 0.1667, 0.1841], ["Ga", 0.0, 0.5, 0.2268], ["Ga", 0.1667, 0.8333, 0.2268], ["Ga", 0.0, 0.0, 0.2268], ["Ga", 0.1667, 0.3333, 0.2268], ["Ga", 0.3333, 0.6667, 0.2268], ["Ga", 0.3333, 0.1667, 0.2268], ["Ga", 0.5, 0.5, 0.2268], ["Ga", 0.6667, 0.8333, 0.2268], ["Ga", 0.5, 0.0, 0.2268], ["Ga", 0.6667, 0.3333, 0.2268], ["Ga", 0.8333, 0.6667, 0.2268], ["Ga", 0.8333, 0.1667, 0.2268], ["N", 0.1667, 0.6667, 0.2408], ["N", 0.3333, 1.0, 0.2408], ["N", 0.1667, 0.1667, 0.2408], ["N", 0.3333, 0.5, 0.2408], ["N", 0.5, 0.8333, 0.2408], ["N", 0.5, 0.3333, 0.2408], ["N", 0.6667, 0.6667, 0.2408], ["N", 0.8333, 1.0, 0.2408], ["N", 0.6667, 0.1667, 0.2408], ["N", 0.8333, 0.5, 0.2408], ["N", 0.0, 0.8333, 0.2408], ["N", 1.0, 0.3333, 0.2408], ["H", 0.3333, 1.0, 0.2631], ["H", 0.1667, 0.1667, 0.2631], ["H", 0.3333, 0.5, 0.2631], ["H", 0.5, 0.8333, 0.2631], ["H", 0.6667, 0.6667, 0.2631], ["H", 0.6667, 0.1667, 0.2631], ["H", 0.8333, 0.5, 0.2631], ["H", 0.0, 0.8333, 0.2631], ["H", 1.0, 0.3333, 0.2631], ["Mg", 0.2084, 0.9307, 0.8131], ["Mg", 0.1611, 0.1511, 0.6781], ["N", 0.9476, 0.2628, 0.8055], ["Mg", 0.83, 0.8365, 0.9415], ["Al", 0.8306, 0.4899, 0.6651], ["O", 0.0504, 0.7372, 0.7154], ["N", 0.244, 0.5419, 0.8143], ["Al", 0.0891, 0.6002, 0.7251], ["O", 0.8125, 0.8381, 0.8649], ["O", 0.7241, 0.99, 0.8016], ["O", 0.494, 0.0976, 0.8592], ["O", 0.6769, 0.1761, 0.9186], ["Al", 0.7776, 0.3508, 0.9354], ["N", 0.1627, 0.6977, 0.9157], ["O", 0.6953, 0.2116, 0.7084], ["Al", 0.3506, 0.5016, 0.6711], ["Al", 0.4718, 0.4102, 0.7292], ["Al", 0.6795, 0.1761, 0.6699], ["Mg", 0.5393, 0.2124, 0.731], ["O", 0.1892, 0.94, 0.8619], ["N", 0.3531, 0.476, 0.7119], ["Al", 0.1429, 0.3872, 0.7937], ["Al", 0.2628, 0.1685, 0.7799], ["O", 0.2052, 0.0157, 0.6954], ["O", 0.0074, 0.9928, 0.6541], ["O", 0.8294, 0.1415, 0.9582], ["Al", 0.644, 0.0084, 0.94], ["O", 0.9804, 0.4875, 0.6509], ["Al", 0.8344, 0.5122, 0.8503], ["Al", 0.6319, 0.8344, 0.7792], ["Mg", 0.3272, 0.3302, 0.9418], ["Al", 0.2465, 0.7065, 0.8157], ["N", 0.2812, 0.7258, 0.8564], ["Al", 0.0188, 0.1538, 0.8219], ["O", 0.352, 0.8865, 0.698], ["O", 0.8243, 0.4855, 0.7022], ["O", 0.8769, 0.695, 0.7654], ["Mg", 0.5143, 0.7065, 0.9417], ["O", 0.7117, 0.5634, 0.8588], ["O", 0.5429, 0.9225, 0.7636], ["N", 0.0443, 0.4208, 0.706], ["Al", 0.0983, 0.2649, 0.8891], ["Al", 0.677, 0.6567, 0.668], ["Mg", 0.1548, 0.0081, 0.9357], ["Al", 0.3088, 0.5707, 0.8524], ["Al", 0.7621, 0.9061, 0.8325], ["Al", 0.1569, 0.3558, 0.7222], ["O", 0.5076, 0.5242, 0.9598], ["O", 0.1356, 0.1695, 0.916], ["Mg", 0.4638, 0.9107, 0.8481], ["O", 0.9663, 0.8375, 0.9104], ["Al", 0.896, 0.0643, 0.73], ["O", 0.6638, 0.744, 0.8106], ["Al", 0.6388, 0.5263, 0.9321], ["Al", 0.7849, 0.145, 0.7815], ["N", 0.473, 0.9833, 0.9574], ["Al", 0.016, 0.3561, 0.6677], ["N", 0.5103, 0.4976, 0.655], ["N", 0.6696, 0.3312, 0.6527], ["N", 0.8374, 0.4908, 0.8102], ["O", 0.3697, 0.6705, 0.6563], ["O", 0.8076, 0.9461, 0.7029], ["O", 0.1597, 0.3354, 0.9607], ["O", 0.4006, 0.0192, 0.7473], ["Mg", 0.9779, 0.6738, 0.9349], ["Al", 0.9592, 0.6094, 0.7833], ["Al", 0.8654, 0.345, 0.7251], ["O", 0.6461, 0.4407, 0.7489], ["N", 0.6577, 0.2143, 0.7907], ["O", 0.9445, 0.4631, 0.9566], ["O", 0.2017, 0.4315, 0.7576], ["N", 0.1794, 0.3508, 0.6569], ["Al", 0.4775, 0.0344, 0.7839], ["O", 0.3264, 0.6747, 0.9586], ["Al", 0.6721, 0.7959, 0.7227], ["O", 0.7921, 0.9035, 0.7545], ["O", 0.4769, 0.4065, 0.9124], ["Mg", 0.0418, 0.8382, 0.6779], ["Al", 0.4548, 0.8382, 0.6754], ["O", 0.5367, 0.6845, 0.7541], ["Al", 0.6722, 0.404, 0.7865], ["O", 0.6262, 0.3038, 0.9592], ["O", 0.9938, 0.0199, 0.9595], ["O", 0.9414, 0.972, 0.8174], ["Al", 0.8283, 0.324, 0.8179], ["Al", 0.0093, 0.1876, 0.9431], ["Al", 0.3566, 0.5882, 0.7437], ["O", 0.1121, 0.7325, 0.8012], ["O", 0.2756, 0.6931, 0.7389], ["O", 0.1642, 0.8488, 0.9605], ["O", 0.6844, 0.8075, 0.6518], ["O", 0.8566, 0.1855, 0.746], ["O", 0.6583, 0.9548, 0.8565], ["Al", 0.3469, 0.0902, 0.8764], ["Al", 0.3257, 0.9954, 0.6716], ["O", 0.3802, 0.8907, 0.8086], ["Al", 0.6013, 0.583, 0.8313], ["O", 0.8164, 0.6667, 0.9603], ["O", 0.3458, 0.0643, 0.9138], ["O", 0.1758, 0.2403, 0.8011], ["O", 0.1317, 0.9925, 0.7706], ["Al", 0.1526, 0.7457, 0.8779], ["N", 0.4839, 0.5897, 0.8587], ["Mg", 0.9289, 0.8782, 0.7793], ["Mg", 0.0188, 0.9657, 0.871], ["O", 0.6754, 0.8598, 0.962], ["O", 0.0289, 0.1494, 0.8603], ["O", 0.831, 0.6499, 0.6535], ["O", 0.2454, 0.4237, 0.8803], ["O", 0.6975, 0.6615, 0.7066], ["O", 0.7757, 0.4944, 0.9176], ["O", 0.6854, 0.6871, 0.9129], ["O", 0.9658, 0.6608, 0.8691], ["Al", 0.5089, 0.3303, 0.665], ["O", 0.337, 0.1729, 0.9612], ["O", 0.4881, 0.3078, 0.7019], ["O", 0.5602, 0.4272, 0.8109], ["Mg", 0.1176, 0.5014, 0.9316], ["O", 0.0697, 0.1727, 0.7169], ["O", 0.37, 0.2526, 0.8631], ["O", 0.3705, 0.2773, 0.7533], ["O", 0.3575, 0.1697, 0.6521], ["Al", 0.8288, 0.5821, 0.7336], ["Mg", 0.6816, 0.1452, 0.8755], ["Al", 0.823, 0.7022, 0.8852], ["N", 0.9392, 0.5004, 0.7513], ["O", 0.5681, 0.8694, 0.9142], ["Al", 0.2949, 0.813, 0.9427], ["Al", 0.4265, 0.8739, 0.7324], ["Mg", 0.8356, 0.997, 0.6638], ["Mg", 0.1926, 0.9351, 0.7338], ["Mg", 0.6175, 0.7854, 0.8823], ["O", 0.1893, 0.8569, 0.6507], ["O", 0.7946, 0.3319, 0.8558], ["O", 0.365, 0.1159, 0.8016], ["N", 0.8474, 0.1874, 0.6564], ["Al", 0.4699, 0.1408, 0.9429], ["N", 0.5136, 0.0107, 0.6559], ["Al", 0.4126, 0.4189, 0.878], ["O", 0.9996, 0.3014, 0.9141], ["O", 0.5319, 0.8201, 0.7079], ["Mg", 0.4884, 0.2446, 0.8312]]}, "definitions": "The barrier for holes is the channel's valence edge less the insulator's, and that for electrons is the insulator's conduction edge less the channel's. By our own rule, the glass's valence edge passes over one filled level for every 20 anions, which in oxides usually puts it 0.2 to 0.7 eV under the highest, and with nitrogen can put it further. Its conduction edge passes over up to as many empty levels that are spread over fewer than ten atoms.", "run_times": ["r²SCAN and HSE06 on the channel's crystal (4 atoms): 11 s on 16 vCPUs (Intel Xeon).", "melt, quench and vibrations of the glass with PET-MAD, 6 runs (127 atoms): 2,707 to 2,852 s each on 4 vCPUs (AMD EPYC).", "r²SCAN relaxation of the glass in the DFT code, 6 runs (127 atoms): 159 to 229 s each on 16 vCPUs (AMD EPYC, Intel Xeon).", "levels of the glass in the DFT code, once with HSE06 and twice with dielectric-dependent PBE0, 6 runs (127 atoms): 179 to 374 s each on 16 vCPUs (AMD EPYC).", "melt and quench of the insulator on the channel with PET-MAD, 10 runs (310 atoms): 842 to 1,916 s each on 16 vCPUs (AMD EPYC, Intel Xeon).", "r²SCAN relaxation of the stack in the DFT code, 10 runs (400 atoms): 292 to 769 s each on 16 vCPUs (AMD EPYC, Intel Xeon)."]}